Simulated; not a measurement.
{"material": "amorphous Si₅₄Mg₂₆Ti₂₀ oxide", "family": "silicate glasses and oxynitrides", "design": {"base": "Si", "second": "Ti", "second_percent": 20, "third": "Mg", "third_percent": 26, "fourth": null, "fourth_percent": 0, "nitrogen": 0}, "nominal_atomic_percent": {"Mg": 9.49, "O": 63.5, "Si": 19.71, "Ti": 7.3}, "method": "One cell of this glass, which learned potentials quenched from the melt and DFT then relaxed. One cell's values scatter about the glass's. Springs kept the hot anions from pairing. So fast a quench leaves more disorder than a real glass has, and the composition may really crystallise or unmix. VASP then calculated the cells in r²SCAN+rVV10 at one k-point, without spin. A cell counts as relaxed if no force is over 0.15 eV/Å. A learned potential proposes how the ions follow a strain or a field, and directions in which it slides are pinned. That can leave one cell's modulus a fifth too high. The moduli are Voigt's averages, an upper bound. Neighbours are counted within 1.32 times the cation's usual distance to its three nearest anions, and their means are over the cations. The mean bond length averages each kind of bond's median. The formation energy is from the elements' crystals and molecules, whose runs had their own cutoff and k-meshes, with no correction. The electrons' responses are plain r²SCAN's. The spectrum is of independent electrons on a finer mesh, with the empty bands raised by HSE06's shift. Tauc's line is fitted where α is 30,000 to 200,000 per cm, and no gap is given where it ends well below the cells' lowest transitions. The index is at 633 nm, from ε∞ in a finite field, with that spectrum's dispersion.", "check_against_measurements": {"summary": "Against measurements on dense films and bulk glasses of oxides and oxynitrides, this method's mean error, and its root-mean-square error in a change, were: density 1% low and 5% (45 cases); Young's modulus 18% low and 21% (29 cases); index 1% high and 3% (34 cases); dielectric constant κ 3% low and 37% (76 cases); Tauc gap 13% low and 23% (31 cases, and 1 with no value). Over amorphous materials of all sorts, they were 1% high and 2% for 50 bond lengths, and 1% high and 13% for 53 coordination numbers. No formation energy or thermal conductivity was compared.", "properties": {"density": {"bar": "met", "least_change_taken_as_resolved": "12%"}, "Young's modulus": {"bar": "missed, with an error in a change of 21% (23% among films), against a bar of 11% and 64% for predicting no change", "least_change_taken_as_resolved": "26%"}, "refractive index": {"bar": "missed, with an error in a change of 4.1% among films, against a bar of 3.5% and 19% for predicting no change", "least_change_taken_as_resolved": "7%"}, "dielectric constant κ": {"bar": "missed, with an error in a change of 37% (45% among films), against a bar of 15% and 90% for predicting no change", "least_change_taken_as_resolved": "45%"}, "Tauc gap": {"bar": "missed, with an error in a change of 23%, against a bar of 9% and 39% for predicting no change", "least_change_taken_as_resolved": "26%"}, "mean bond length": {"bar": "missed, with an error in a change of 2.7% among films, against a bar of 2% and 22% for predicting no change", "least_change_taken_as_resolved": "4%"}, "mean coordination number": {"bar": "missed, with an error in a change of 13% (15% among films), against a bar of 10% and 69% for predicting no change", "least_change_taken_as_resolved": "17%"}}}, "atoms_in_the_cell": {"Mg": 9, "O": 65, "Si": 20, "Ti": 8}, "density_g_per_cm3": 2.817, "youngs_modulus_gpa": 89.206, "mean_coordination": 4.459, "mean_bond_length_angstrom": 1.81, "formation_energy_ev_per_atom": -3.016, "static_dielectric_constant": 7.952, "refractive_index": 1.707, "tauc_gap_ev": 4.611, "bulk_modulus_gpa": 60.516, "shear_modulus_gpa": 35.559, "electronic_dielectric_constant": 2.84, "hse06_gap_between_levels_at_gamma_ev": 4.244, "failures": [], "structure_from_the_learned_potential": {"cubic_cell_side_angstrom": 10.91, "positions_angstrom": {"Mg": [[3.267, 9.438, 6.619], [10.54, 4.666, 9.779], [4.933, 9.097, 1.513], [6.996, 3.484, 2.241], [6.705, 4.98, 5.649], [9.155, 9.102, 0.829], [5.352, 2.434, 4.361], [5.913, 10.536, 5.608], [9.894, 1.268, 2.292]], "O": [[3.317, 2.299, 5.531], [10.163, 4.133, 8.001], [4.917, 3.096, 2.575], [5.881, 0.122, 1.471], [9.841, 6.517, 6.847], [7.372, 0.144, 7.844], [10.56, 5.23, 2.993], [9.596, 2.142, 4.556], [8.787, 4.442, 5.751], [0.88, 1.144, 5.618], [3.369, 9.798, 10.651], [2.503, 5.467, 7.757], [4.061, 10.582, 5.159], [4.692, 5.39, 1.522], [7.96, 1.688, 2.231], [0.535, 4.795, 5.722], [9.483, 0.043, 6.272], [7.419, 9.196, 5.042], [3.557, 9.415, 2.71], [8.306, 7.19, 3.601], [6.257, 5.934, 10.316], [8.433, 4.624, 10.411], [7.252, 6.705, 6.727], [6.086, 7.765, 2.181], [1.797, 7.639, 0.228], [1.955, 9.381, 4.87], [10.392, 8.484, 5.079], [4.376, 7.547, 0.043], [8.684, 8.822, 7.58], [9.096, 2.242, 10.141], [1.563, 3.893, 9.802], [7.584, 5.348, 2.225], [9.901, 0.005, 0.759], [8.422, 6.71, 9.039], [1.299, 3.068, 3.872], [8.294, 7.207, 0.654], [3.413, 1.702, 0.491], [6.034, 6.306, 4.351], [5.223, 3.844, 6.132], [1.406, 1.139, 9.989], [3.014, 10.737, 8.036], [2.529, 3.931, 1.461], [6.355, 0.712, 4.032], [3.881, 5.092, 9.927], [7.125, 3.439, 4.243], [1.433, 6.837, 4.208], [1.578, 7.792, 6.686], [0.157, 2.329, 1.029], [2.419, 0.771, 3.529], [10.357, 8.607, 10.338], [3.157, 4.894, 3.728], [6.992, 2.84, 8.71], [5.095, 0.91, 9.759], [2.918, 7.919, 8.761], [9.847, 10.9, 8.838], [5.341, 1.47, 7.012], [10.118, 8.156, 2.371], [8.015, 9.938, 2.496], [10.181, 10.78, 3.752], [5.11, 8.616, 6.386], [3.497, 3.078, 8.168], [6.583, 2.938, 0.302], [7.765, 2.145, 6.372], [10.6, 6.037, 0.408], [0.63, 6.621, 9.04]], "Si": [[8.896, 10.409, 7.668], [0.309, 7.333, 10.531], [7.833, 6.187, 10.427], [6.869, 1.674, 7.611], [7.091, 0.372, 2.623], [6.861, 6.644, 2.94], [1.849, 6.926, 8.013], [4.791, 5.96, 0.033], [2.839, 4.382, 8.918], [8.367, 2.98, 5.152], [1.038, 8.058, 5.118], [4.273, 2.75, 6.781], [1.979, 1.868, 4.643], [8.586, 7.227, 7.547], [3.04, 8.263, 10.353], [10.314, 0.734, 5.105], [3.802, 4.31, 2.389], [7.78, 3.13, 10.11], [3.069, 10.225, 3.941], [10.132, 4.916, 6.644]], "Ti": [[1.763, 2.68, 0.404], [10.42, 0.931, 10.301], [3.165, 0.435, 9.613], [9.517, 6.384, 2.131], [5.217, 1.57, 0.451], [6.374, 7.821, 5.506], [9.16, 8.949, 3.801], [1.225, 4.971, 4.028]]}}, "structure_relaxed_by_dft": {"cubic_cell_side_angstrom": 10.91, "positions_angstrom": {"Mg": [[3.273, 9.483, 6.606], [10.556, 4.672, 9.772], [4.956, 9.106, 1.509], [7.0, 3.477, 2.239], [6.704, 4.975, 5.651], [9.161, 9.103, 0.831], [5.361, 2.421, 4.367], [5.924, 10.517, 5.556], [9.914, 1.282, 2.28]], "O": [[3.281, 2.307, 5.557], [10.153, 4.115, 8.01], [4.912, 3.078, 2.579], [5.893, 0.12, 1.46], [9.834, 6.515, 6.85], [7.391, 0.166, 7.892], [10.567, 5.21, 2.997], [9.587, 2.131, 4.555], [8.786, 4.432, 5.76], [0.863, 1.139, 5.637], [3.356, 9.813, 10.662], [2.524, 5.476, 7.761], [4.064, 10.637, 5.154], [4.701, 5.389, 1.551], [7.977, 1.689, 2.208], [0.54, 4.8, 5.733], [9.457, 0.025, 6.26], [7.419, 9.178, 5.017], [3.588, 9.439, 2.711], [8.33, 7.189, 3.573], [6.26, 5.938, 10.347], [8.438, 4.606, 10.411], [7.24, 6.707, 6.707], [6.104, 7.772, 2.177], [1.781, 7.646, 0.236], [1.982, 9.38, 4.87], [10.402, 8.491, 5.079], [4.364, 7.553, 0.065], [8.652, 8.821, 7.585], [9.029, 2.177, 10.168], [1.564, 3.906, 9.801], [7.607, 5.333, 2.205], [9.949, 10.906, 0.762], [8.401, 6.69, 9.03], [1.268, 3.066, 3.875], [8.316, 7.204, 0.655], [3.4, 1.702, 0.522], [6.063, 6.286, 4.325], [5.224, 3.827, 6.117], [1.402, 1.156, 10.008], [3.013, 10.748, 8.049], [2.528, 3.943, 1.466], [6.378, 0.71, 4.014], [3.885, 5.095, 9.955], [7.123, 3.44, 4.233], [1.434, 6.838, 4.193], [1.579, 7.787, 6.68], [0.129, 2.38, 1.012], [2.394, 0.783, 3.532], [10.336, 8.598, 10.322], [3.165, 4.872, 3.758], [6.98, 2.873, 8.697], [5.083, 0.925, 9.773], [2.905, 7.925, 8.778], [9.887, 10.88, 8.825], [5.33, 1.465, 7.023], [10.138, 8.16, 2.367], [8.034, 9.933, 2.477], [10.188, 10.778, 3.742], [5.106, 8.644, 6.342], [3.517, 3.088, 8.193], [6.551, 2.95, 0.306], [7.742, 2.13, 6.358], [10.605, 6.024, 0.407], [0.628, 6.609, 9.04]], "Si": [[8.898, 10.406, 7.674], [0.299, 7.329, 10.527], [7.842, 6.176, 10.434], [6.859, 1.682, 7.616], [7.112, 0.371, 2.601], [6.885, 6.636, 2.915], [1.848, 6.929, 8.013], [4.793, 5.967, 0.061], [2.851, 4.395, 8.93], [8.36, 2.975, 5.149], [1.051, 8.062, 5.113], [4.263, 2.748, 6.787], [1.957, 1.873, 4.657], [8.57, 7.222, 7.542], [3.03, 8.272, 10.37], [10.302, 0.725, 5.106], [3.803, 4.301, 2.405], [7.756, 3.126, 10.114], [3.075, 10.249, 3.935], [10.13, 4.91, 6.652]], "Ti": [[1.75, 2.694, 0.407], [10.416, 0.927, 10.291], [3.166, 0.447, 9.629], [9.544, 6.37, 2.129], [5.196, 1.578, 0.479], [6.361, 7.812, 5.472], [9.182, 8.953, 3.787], [1.231, 4.969, 4.035]]}}, "run_times": ["melt and quench on the learned potential PET-MAD-S 1.6 (with VASP's single points, to correct its pressure), 6 runs (96 to 102 atoms): 3,695 to 6,715 s each on 4 vCPUs (AMD EPYC, Intel Xeon).", "r²SCAN+rVV10 relaxation in VASP, 6 runs (96 to 102 atoms): 386 to 1,273 s each on 16 vCPUs (AMD EPYC).", "r²SCAN response to a field in VASP, 4 runs (96 to 102 atoms): 1,032 to 2,192 s each on 16 vCPUs (AMD EPYC).", "r²SCAN+rVV10 force constants in VASP, 4 runs (96 to 102 atoms): 524 to 1,460 s each on 16 vCPUs (AMD EPYC, Intel Xeon).", "r²SCAN+rVV10 elastic constants in VASP, 5 runs (96 to 102 atoms): 750 to 1,443 s each on 16 vCPUs (AMD EPYC, Intel Xeon).", "HSE06 levels in VASP, 4 runs (96 to 102 atoms): 112 to 184 s each on 16 vCPUs (AMD EPYC, Intel Xeon).", "r²SCAN optical spectrum in VASP, 4 runs (96 to 102 atoms): 537 to 769 s each on 16 vCPUs (AMD EPYC).", "r²SCAN+rVV10 elastic constants in VASP, with no result: 742 s on 16 vCPUs (Intel Xeon)."]}